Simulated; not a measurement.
{"molecule": "Si(NH2)2", "what": "The cross section and rate for the ionisation of diamidosilicon by electrons, with its polarisability, in the gas", "formula": "H4N2Si", "ligands": {"NH2": "amido"}, "about": "Each species is calculated as one molecule in vacuum, in its lowest form found. Molecules are chosen to fill series, and some have never been made.", "series": ["The ions of M(NH2)2, in the gas", "The ions of Si(NH2)X, in the gas", "The ions of SiX2, in the gas", "The ions of SiHₙ(NH2)2, in the gas", "The ions of SiH₂₋ₙ(NH2)ₙ, in the gas", "The ions of SiMeₙ(NH2)2, in the gas", "The ions of SiMe₂₋ₙ(NH2)ₙ, in the gas", "The ions of SiFₙ(NH2)2, in the gas", "The ions of SiF₂₋ₙ(NH2)ₙ, in the gas", "The ions of SiClₙ(NH2)2, in the gas", "The ions of SiCl₂₋ₙ(NH2)ₙ, in the gas", "The ions of Si(NH2)ₙ, in the gas", "The ions of Si(NH2)₂₋ₙ(NMe2)ₙ, in the gas", "The ions of Si(NH2)₂₋ₙ(OMe)ₙ, in the gas"], "method": {"structure": "The lowest form found of the neutral, a singlet, from starts that the learned potential OrbMol-v2 proposed. It was relaxed in ωB97X-D3(BJ), in PySCF.", "cross_section": "The binary-encounter-Bethe (BEB) model of Kim and Rudd (Phys. Rev. A 50, 3954), a formula with no fitted constant, on the binding and kinetic energies of Hartree–Fock orbitals from PySCF 2.15.1. Those are in def2-TZVP. The level with the largest share (96%) of the orbital that ωB97X-D3(BJ)'s ion lacks is moved to ωB97M-V's vertical ionisation energy, as is any that lies above that, and the others keep Hartree–Fock's energies, which are often too deep. The rates depend strongly on those levels, so they're rougher than the peak. It's the total over all the ions that a collision gives, but leaves out excitation followed by autoionisation. Orbitals of like energies are listed together. Atoms beyond Ne have that basis uncontracted, and SBKJC core potentials, after Huo and Kim (Chem. Phys. Lett. 319, 576). Ionisation from those cores is left out.", "on_G₀W₀'s_levels": "The same sum, on ωB97X-D3(BJ)'s orbitals in that basis, with their binding energies from PySCF's G₀W₀ (density-fitted, by analytic continuation), and with no level moved. Each estimates a band of the photoelectron spectrum, without spin–orbit coupling, though beyond about 20 eV a real band often breaks up into satellites. Levels that DFT puts deeper than 40 eV only keep DFT's energies, and are marked so. A level's make-up is Löwdin's, in the free atoms' orbitals.", "dipole_and_polarisability": "ωB97M-V without its VV10 term, in PySCF, with all electrons in x2c-TZVPPall and diffuse functions. The polarisability is the electronic part alone, from the dipole in small static fields."}, "checks_against_measurements": ["On 13 measured peak cross sections of main-group molecules (etchants, CO2 and halides of Si, Ga, Ge and Sn), BEB on Hartree–Fock's levels is off by a mean of 1.54 Å² (20.6%), and it misses the limits that were set beforehand (20% in values, 50% in their differences, and 85% of those with the right sign). Its mean signed error is -9.8%, and its largest is 3.71 Å². Its differences between related molecules are 38% off, and 10 of the 11 that are clearly not zero have the right sign. On those 13, BEB on G₀W₀'s levels is off by 22.7%, and misses the limits too. On 7 more (alcohols, oxides of nitrogen and C2H2), which are too few to judge, the two are off by 12.5% and 20.6%, or 16.1% and 19.5% with a rough value for SiMe4.", "The rates, and the cross sections away from the peak, aren't checked.", "On 240 measured photoelectron bands up to 20 eV, of 50 small closed-shell molecules with no metal (matched in order), G₀W₀ is off by a mean of 0.24 eV (1.6%) and at most 1.0 eV, which passes the limit of 3% that was set beforehand. On 58 measured first bands of closed shells, many with heavy atoms, G₀W₀ is off by a mean of 0.15 eV (1.3%) and at most 0.5 eV, which passes the limit of 3% that was set beforehand. Radicals' aren't checked.", "On 16 measured polarisabilities (of hydrides, halides, three metallocenes and OsO4), ωB97M-V is off by a mean of 0.31 Å³ (3.6%), which passes the limit of 6% that was set beforehand, as do its trends. It had no case like this one, so this counts as unchecked."], "vertical_ionisation_energy_eV": {"ωB97M-V": 8.83, "PBE0-D3(BJ)": 8.66, "r²SCAN-D4": 8.53, "B2GP-PLYP-D3(BJ)": 8.71, "CCSD(T)": 8.84}, "Hartree–Fock_orbitals_[binding_eV,kinetic_eV,electrons]": [[8.8, 17.0, 2, "moved to the ionisation energy"], [10.7, 41.2, 2], [12.2, 34.0, 2], [15.3, 41.3, 2], [17.6, 36.0, 2], [18.3, 33.4, 2], [18.9, 29.5, 2], [30.4, 50.7, 2], [31.3, 46.7, 2], [422.8, 601.8, 4]], "BEB_cross_section_Å²": {"10 eV": 0.297, "12 eV": 0.921, "15 eV": 2.04, "20 eV": 3.77, "30 eV": 6.27, "50 eV": 8.17, "70 eV": 8.48, "100 eV": 8.13, "200 eV": 6.33, "500 eV": 3.67, "1000 eV": 2.21}, "its_peak": {"eV": 68, "Å²": 8.48}, "BEB_rate_coefficient_for_Maxwellian_electrons_m³_per_s": {"kT = 2 eV": {"value": 4.4e-16, "with_the_methods'_highest_and_lowest_ionisation_energies": [4.4e-16, 5.2e-16]}, "kT = 3 eV": {"value": 2.8e-15, "with_the_methods'_highest_and_lowest_ionisation_energies": [2.8e-15, 3.2e-15]}, "kT = 5 eV": {"value": 1.5e-14, "with_the_methods'_highest_and_lowest_ionisation_energies": [1.5e-14, 1.6e-14]}, "kT = 10 eV": {"value": 6.7e-14, "with_the_methods'_highest_and_lowest_ionisation_energies": [6.7e-14, 7e-14]}}, "on_G₀W₀'s_levels": {"G₀W₀_levels_[binding_eV,kinetic_eV,electrons,make-up]": [[8.9, 19.0, 2, "42% Si 3s, 41% Si 3p"], [9.9, 42.6, 2, "99% N 2p"], [11.3, 33.7, 2, "81% N 2p"], [14.2, 42.4, 2, "74% N 2p"], [16.6, 36.8, 2, "66% N 2p, 30% H 1s"], [17.3, 33.9, 2, "66% N 2p, 30% H 1s"], [17.4, 28.9, 2, "66% N 2p, 23% Si 3s"], [26.5, 51.6, 2, "63% N 2s, 27% H 1s"], [27.1, 47.2, 2, "60% N 2s, 25% H 1s"], [391.6, 601.4, 4, "100% N 1s", "DFT's"]], "BEB_cross_section_Å²": {"10 eV": 0.288, "12 eV": 1.06, "15 eV": 2.3, "20 eV": 4.28, "30 eV": 6.98, "50 eV": 9.0, "70 eV": 9.29, "100 eV": 8.87, "200 eV": 6.88, "500 eV": 3.97, "1000 eV": 2.39}, "its_peak": {"eV": 68, "Å²": 9.29}, "BEB_rate_coefficient_for_Maxwellian_electrons_m³_per_s": {"kT = 2 eV": 4.9e-16, "kT = 3 eV": 3.2e-15, "kT = 5 eV": 1.7e-14, "kT = 10 eV": 7.5e-14}, "agreement": "Its first level, at 8.86 eV, is within 1% of ωB97M-V's vertical ionisation energy. Its peak is 10% above that on Hartree–Fock's levels, and its rate at kT = 3 eV is 12% above theirs."}, "in_ωB97M-V": {"dipole_moment_D": 2.02, "mean_polarisability_Å³": 7.67}, "atoms_in_ωB97X-D3(BJ)_Å": "Si 0.000 0.000 0.000; N -0.523 -0.499 -1.559; H 0.063 -0.356 -2.366; H -1.394 -0.948 -1.798; N -1.352 -0.489 0.941; H -1.364 -0.339 1.937; H -2.195 -0.938 0.615", "run_times": ["ωB97X-D3(BJ) relaxations of a neutral species, with its vibrations, and its single points in four functionals and with spin–orbit coupling, and its ions at that structure, its Hartree–Fock orbitals and its dipole in small fields, in PySCF (7 atoms): 147 s on 4 vCPUs (AMD EPYC).", "ωB97X-D3(BJ) single points of a neutral and its cation, with the neutral's Hartree–Fock orbitals and G0W0 levels, in PySCF (7 atoms): 34 s on 4 vCPUs (AMD EPYC)."]}